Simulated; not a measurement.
{"formula": "NpBr3", "space_group": "Cmcm", "property": "effective masses", "method": {"name": "r²SCAN+rVV10 without spin–orbit coupling or phonons, as the bare bands' conductivity masses, averaged over each edge's carriers at 300 K", "program": "The DFT code and BoltzTraP2 26.3.1"}, "notes": ["The layers lie in the ac plane.", "A carrier's mass is the harmonic mean over directions.", "The distance to the next band is the least at one k-point, among the states within 0.1 eV of the edge.", "The moments are held in their order, which a real crystal may have lost at 300 K. Another order, even of nearly the same energy, can halve or double a heavy mass.", "Values are capped at 50 mₑ. A heavier mass is only rough, and the interpolation's noise can make it far too light.", "In reality an actinide's 5f bands are much changed by spin–orbit coupling and by correlation, which are left out, so the figures for any edge that is made of them are only a rough guide.", "The remaining notes are on the crystal's structure and ground state.", "A partly filled 5f shell has several states in r²SCAN, and a calculation can end in one that is up to 0.1 eV per atom above the lowest, with another gap and another ranking of the magnetic orders.", "The ground state's moments on neptunium are the spins alone, without the orbital moments that spin–orbit coupling brings. The real moments on neptunium, and their order, may be quite different, or they may vanish.", "r²SCAN puts the filled 5f levels of neptunium too high and the empty ones too low, so the real gap may be much wider than r²SCAN's, as it was by 1.5 to 2 eV in our tests of three dioxides.", "With spin–orbit coupling a gap in r²SCAN+rVV10 is usually too narrow, so it needn't be nearer the real one than the gap without.", "r²SCAN+rVV10 can choose the wrong magnetic order, or give one to a crystal that really has none."], "caution": "Some of these results are doubtful; see the notes after them.", "structure": {"cell": {"a": 4.128, "b": 12.625, "c": 9.15}, "sites": [["Np", "4c", 0, 0.2415, 0.25], ["Br", "4c", 0, 0.5786, 0.25], ["Br", "8f", 0, 0.1449, 0.565]], "relaxed_in": "r²SCAN+rVV10", "starting_structure": "a calculated one from the Materials Project"}, "values": {"electron_mass_mₑ": 36, "electron_masses_by_direction_mₑ": {"along b": 21, "along a": 27, "along c": "over 50"}, "electron_mass_within_layers_mₑ": "over 50", "electron_density_of_states_mass_mₑ": 11, "effective_density_of_conduction_states_at_300_K_per_cm3": 9.2e+20, "distance_to_the_next_conduction_band_of_its_spin_eV": 0.0, "hole_mass_mₑ": 7.0, "hole_masses_by_direction_mₑ": {"along a": 2.5, "along b": 40, "along c": "over 50"}, "hole_mass_within_layers_mₑ": 5.0, "hole_density_of_states_mass_mₑ": 8.9, "effective_density_of_valence_states_at_300_K_per_cm3": 6.6e+20, "distance_to_the_next_valence_band_of_its_spin_eV": 0.0}, "ground_state": {"method": "r²SCAN+rVV10", "program": "dft", "energy_above_hull_meV_per_atom": 8, "magnetic_order": "antiferromagnetic"}, "notes_on_the_results": {"notes": ["Electrons: 21.4 mₑ along b, 27.4 along a and 6500 along c, with a harmonic mean of 36.0. Within the layers the mass runs from 27.4 mₑ along a to 6500 along c, with a harmonic mean of 55, or 35.4 with the heavier counted as 50. Their density-of-states mass, with all bands and valleys, is 11.1 mₑ. At the edge's own wavevector, the next band of its spin lies 0.09 eV higher. Among the states within 0.1 eV of the edge, that vertical distance falls to zero.", "Holes: 2.48 mₑ along a, 39.5 along b and 930 along c, with a harmonic mean of 6.98. Within the layers the mass runs from 2.48 mₑ along a to 930 along c, with a harmonic mean of 4.95, or 4.73 with the heavier counted as 50. Their density-of-states mass, with all bands and valleys, is 8.88 mₑ. At the edge's own wavevector, the next band of its spin lies 0.09 eV lower. Among the states within 0.1 eV of the edge, that vertical distance falls to zero.", "The gap of these bands, 1.73 eV, is well under HSE06's, 3.01, so their edges may be other states than the real ones, or have other shapes.", "The magnetic cell is twice as large as the crystal's primitive cell. That folds the bands, so the next band can be the same one, brought from another wavevector.", "The interpolation failed our checks on a uniform k-mesh of 120 points, so these masses are from one of 300, with any finer points near the band edges.", "The remaining notes are on the crystal's structure and ground state.", "The crystal lies 8 meV per atom above another structure of this formula, a measured one (COD 1536873) in space group P6_3/m.", "In its magnetic order, a distortion shifts atoms by up to 0.02 Å, which is averaged out in the structure that is given."], "on_the_method": {"known_error": "We have no test on magnets or on bands as narrow as its electrons' and holes', whose masses depend strongly on the functional, and whose real carriers often hop as small polarons."}}, "run_times": {"this_property": ["r²SCAN+rVV10 single point with band energies, 13 runs (16 atoms, 80 k-points, spin-polarised): from 72 s (bands at 1 k-point) to 2.8 min (bands at 320 k-points) on 16 vCPUs (AMD EPYC), summing to 27 min.", "BoltzTraP2, band interpolation and Boltzmann transport (16 atoms, 30 bands, 148 irreducible k-points): 8 s on 4 vCPUs (AMD EPYC).", "BoltzTraP2, band interpolation and Boltzmann transport (16 atoms, 30 bands, 1,238 irreducible k-points): 81 s on 32 vCPUs (Intel Xeon).", "Together these used 7.8 vCPU-hours."]}}